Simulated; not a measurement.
{"formula": "LaNiCuGa2", "space_group": "P4/nmm", "property": "electric field gradients and quadrupole couplings", "method": {"name": "r²SCAN", "program": "our DFT code", "known_error": "In our tests on 74 crystals, 83 quadrupole couplings of various elements lay typically 10% from the measured ones, and within 25% four times in five, though small ones can be far off."}, "notes": ["The gradients are for atoms at rest. Vzz is the tensor's principal value of largest size. A coupling is the size of eQVzz/h, for the isotope's tabulated quadrupole moment Q (Stone, IAEA, INDC(NDS)-0833, 2021). A site's number counts its element's sites in the structure's order.", "The gradient at Ni is less sure than the known error says. In our repeats of gradients over 0.3 × 10²¹ V/m² that passed our other checks, our DFT code's and VASP's sizes differed by over a quarter at 17 of 48 sites of Ni and 12 of 44 of Ir, against 4% of all others."], "caution": "Some of these results are doubtful; see the notes after them.", "values": {"sites": {"La": {"Vzz_1e21_V_per_m2": 1.29, "asymmetry": 0.0, "isotope": "139La", "quadrupole_coupling_size_MHz": 6.41, "highest_NQR_line_MHz": 1.37}, "Ni": {"Vzz_1e21_V_per_m2": 1.26, "asymmetry": 0.0, "isotope": "61Ni", "quadrupole_coupling_size_MHz": 4.92, "highest_NQR_line_MHz": 2.46}, "Cu": {"Vzz_1e21_V_per_m2": 0.0}, "Ga1": {"Vzz_1e21_V_per_m2": -5.49, "asymmetry": 0.0, "isotope": "69Ga", "quadrupole_coupling_size_MHz": 22.7, "highest_NQR_line_MHz": 11.3}, "Ga2": {"Vzz_1e21_V_per_m2": 0.63, "asymmetry": 0.0, "isotope": "69Ga", "quadrupole_coupling_size_MHz": 2.61, "highest_NQR_line_MHz": 1.31}}}, "structure": {"origin_choice": 2, "cell": {"a": 4.241, "c": 9.939}, "sites": [["La", "2c", 0.25, 0.25, 0.2422], ["Ni", "2a", 0.75, 0.25, 0], ["Cu", "2c", 0.25, 0.25, 0.6335], ["Ga", "2b", 0.75, 0.25, 0.5], ["Ga", "2c", 0.25, 0.25, 0.8867]], "relaxed_in": "r²SCAN", "starting_structure": "a calculated one from the Open Quantum Materials Database"}, "ground_state": {"method": "r²SCAN", "program": "our DFT code", "energy_above_hull_meV_per_atom": 25, "magnetic_order": "none"}, "notes_on_the_results": {"notes": ["At Cu, Vzz is under 0.005 in size, and is counted as zero.", "At La, Ni, Ga1 and Ga2, a coarser mesh of k-points may change the gradient by up to a quarter, or by 0.04 × 10²¹ V/m² where it is small."]}, "run_times": {"this_property": ["Our DFT code, r²SCAN single point with electric field gradients (10 atoms, 2,250 k-points): 22 s on 16 vCPUs (AMD EPYC).", "Our DFT code, r²SCAN single point with electric field gradients (10 atoms, 1,024 k-points): 37 s on 4 vCPUs (AMD EPYC).", "Together these used 8.3 vCPU-minutes."]}}